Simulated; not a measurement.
{"material": "Os on Cd₂SeTe(110)", "family": "semiconductors under one contact", "design": {"semiconductor": "Cd2SeTe", "face": "(110)", "contact": "Os"}, "name": "Os on Cd₂SeTe(110)", "semiconductor": "Cd2SeTe", "semiconductor_face": "(110)", "contact": "Os", "contact_structure": "hcp", "contact_space_group": "P6_3/mmc", "spin": "none, so any magnetic order is left out", "terminating_element": null, "segregated_element": null, "method": "Periodic cells of alternating semiconductor and contact, each with two interfaces and its own orientation of the contact, which takes the strain. The learned potential PET-MAD chose each cell's endings and arrangement. Our DFT code then relaxed all but the semiconductor's middle in r²SCAN (PAW, 480 eV). A barrier joins r²SCAN's Fermi level to the bulk's HSE06 band edges through the electrostatic potential in that middle, with spin–orbit coupling in the valence edge. It and the interface energy are means of the cell's two interfaces. The interface energy is against the bulk semiconductor and the strained contact, whose strain energy is the learned potential's, at the chemical potentials given, which are in the middle of any range that is left free, and against the pure element for any added atoms. That with no reservoir has each cell at the potentials that favour it least, of those that the two crystals allow with the difference between the two mixed elements held as given. A relaxation has settled once its forces are under 0.12 eV/Å and the next step promises under 0.03 eV, or once they are under 0.35 eV/Å and two steps have gained under 0.03 eV.", "check_against_measurements": {"summary": "The calculated electron barriers were compared with 84 published values, for cleanly laid metals and a few silicides on 16 semiconductors, and their difference between two semiconductors under one contact was 0.42 eV off (root mean square), or 0.38 eV without two partly finished cases. Diamond, SiC, GaN and ZnO were then set aside, as their barriers had been 0.6 to 1.2 eV off in separate checks of changing the contact, and on the other eleven it was 0.30 eV off, against 0.58 eV for predicting none, with barriers that were 0.16 eV too low on average, and nearly 0.4 eV on ZnS, ZnTe and CdTe. The difference between two contacts on one III–V crystal was worse than predicting none, and so was that between two nitrides or other such compounds on Si or Ge. On Ge, counting a later comparison, six of the seven contacts that were calculated under 0.35 eV measure 0.49 to 0.60. The ordered alloys, InAs, GaSb, AlSb, AlP, BP, BAs, BeTe, CdSe, the polar faces of CdS, compound contacts on any of these but Si and Ge, hole barriers, interface energies and the effect of changing the face are unchecked.", "properties": {"electron barrier": {"bar": "missed, with an error in a change of 0.42 eV, against a bar of 0.40 and 1.50 for predicting no change, once two partly finished cases are counted", "least_change_taken_as_resolved": "0.45 eV"}}, "failed": {"a barrier's change between two contacts on one III–V crystal": "an error in a change of 0.22 eV, against a bar of 0.40 and 0.17 for predicting no change", "a barrier's change between two nitrides or other such compounds on Si or Ge": "an error in a change of 0.36 eV, against a bar of 0.40 and 0.26 for predicting no change"}}, "notes": ["with one cell, the barrier is that of the arrangement found, and another search could give a different one", "every interface is clean and at 0 K; the search lets the outer 3 to 4 Å of each crystal mix, which for a reactive metal can take up most or all of the contact, as that may be only 11 Å thick", "the search is short and can miss the lowest arrangement, and the barriers have no image lowering or band bending", "the k-mesh is shifted to leave out the zone's centre, so states at a band's very edge aren't sampled; a negative barrier means that the Fermi level lies in the band, and its size is rough", "VASP supplied the band edges' small steps from the k-mesh to the true extrema, and the spin–orbit shift", "the two mixed elements' chemical potentials differ as the energies of formation of CdSe and CdTe do, or as nearly as the contact allows", "Cd₂SeTe is an ordered crystal, which stands for the alloy with equal parts", "a parent compound's calculated gap is 0.2 to 0.4 eV too narrow, so this crystal's is probably narrower than the real alloy's"], "caution": "Some of these results are doubtful; see the notes after them.", "electron_barrier_eV": -0.29, "hole_barrier_eV": 1.38, "hse06_band_gap_eV": 1.1, "interface_energy_J_per_m2": 2.48, "interface_energy_with_no_reservoir_J_per_m2": 2.64, "values_are": "means over the cells", "cells_without_a_result": 0, "barrier_standard_error_eV": 0.31, "barrier_standard_error_is": "from the difference between a cell's two interfaces", "chemical_potentials_against_the_elements_eV": {"Cd": -0.55, "Se": -0.95, "Te": -0.55, "Os": 0.0}, "cells": [{"contact_face": "(10-10)", "contact_strains_percent": [0.1, -3.8], "area_angstrom2": 113.9, "formula": "Cd48Os120Se27Te25", "electron_barrier_eV": -0.29, "hole_barrier_eV": 1.38, "interface_energy_J_per_m2": 2.48, "rough_electron_barriers_at_the_semiconductors_upper_and_lower_faces_from_the_field_in_its_middle_eV": [0.02, -0.59], "k_mesh": [4, 2, 1], "largest_force_eV_per_angstrom": 0.058, "relaxation_settled": true, "thickest_mixed_layer_angstrom": 0.0, "contact_atoms": 120, "contact_atoms_over_3.6_angstrom_from_the_semiconductors": 81, "structure_from_the_learned_potential": {"lattice_angstrom": [[-9.002, 0.0, 0.0], [-4.501, -12.648, 0.0], [-6.1, -5.548, 42.05]], "species": ["Os", "Os", "Os", "Os", "Os", "Os", "Os", "Os", "Os", "Os", "Os", "Os", "Os", "Os", "Os", "Os", "Os", "Os", "Os", "Os", "Os", "Os", "Os", "Os", "Os", "Os", "Os", "Os", "Os", "Os", "Os", "Os", "Os", "Os", "Os", "Os", "Os", "Os", "Os", "Os", "Se", "Se", "Te", "Cd", "Cd", "Cd", "Cd", "Se", "Se", "Se", "Te", "Te", "Te", "Te", "Cd", "Cd", "Cd", "Cd", "Se", "Cd", "Se", "Cd", "Se", "Cd", "Se", "Cd", "Cd", "Te", "Cd", "Te", "Cd", "Te", "Cd", "Te", "Se", "Cd", "Se", "Cd", "Se", "Cd", "Se", "Cd", "Cd", "Te", "Cd", "Te", "Cd", "Te", "Cd", "Te", "Se", "Cd", "Se", "Cd", "Se", "Cd", "Se", "Cd", "Cd", "Te", "Cd", "Te", "Cd", "Te", "Cd", "Te", "Se", "Cd", "Se", "Cd", "Se", "Cd", "Se", "Cd", "Cd", "Cd", "Te", "Te", "Cd", "Cd", "Te", "Te", "Cd", "Cd", "Cd", "Se", "Se", "Se", "Se", "Te", "Te", "Te", "Cd", "Se", "Cd", "Cd", "Cd", "Cd", "Te", "Se", "Os", "Os", "Os", "Os", "Os", "Os", "Os", "Os", "Os", "Os", "Os", "Os", "Os", "Os", "Os", "Os", "Os", "Os", "Os", "Os", "Os", "Os", "Os", "Os", "Os", "Os", "Os", "Os", "Os", "Os", "Os", "Os", "Os", "Os", "Os", "Os", "Os", "Os", "Os", "Os", "Os", "Os", "Os", "Os", "Os", "Os", "Os", "Os", "Os", "Os", "Os", "Os", "Os", "Os", "Os", "Os", "Os", "Os", "Os", "Os", "Os", "Os", "Os", "Os", "Os", "Os", "Os", "Os", "Os", "Os", "Os", "Os", "Os", "Os", "Os", "Os", "Os", "Os", "Os", "Os"], "cartesian_positions_angstrom": [[-6.737, -0.99, -16.874], [-12.136, -11.104, -16.866], [-7.192, -12.377, -16.864], [-8.084, -9.831, -16.849], [-9.892, -4.787, -16.841], [-1.785, -2.254, -16.853], [-5.83, -3.517, -16.842], [-4.035, -8.57, -16.838], [-8.982, -7.319, -16.83], [-4.939, -6.053, -16.826], [-5.611, -10.483, -16.095], [-0.205, -0.359, -16.085], [-9.662, -11.742, -16.083], [-8.312, -2.878, -16.064], [-7.414, -5.416, -16.046], [-10.557, -9.216, -16.038], [-3.368, -4.142, -16.028], [-4.263, -1.612, -16.038], [-2.458, -6.678, -16.005], [-6.51, -7.947, -15.971], [-7.643, -11.102, -14.529], [-1.314, -3.476, -14.507], [-3.611, -9.836, -14.507], [-11.686, -12.424, -14.513], [-6.296, -2.211, -14.501], [-9.426, -6.065, -14.474], [-2.215, -0.996, -14.494], [-5.38, -4.808, -14.473], [-8.539, -8.588, -14.406], [-4.482, -7.307, -14.399], [-5.156, -11.743, -13.77], [-7.811, -4.12, -13.753], [-10.183, -10.536, -13.736], [-2.845, -5.351, -13.679], [-3.852, -2.88, -13.684], [-4.667, -0.349, -13.656], [-11.032, -7.994, -13.64], [-6.048, -9.257, -13.63], [-8.779, -1.608, -13.588], [-6.943, -6.704, -13.516], [-3.59, -6.988, -12.048], [-9.419, -8.959, -12.057], [-8.818, -5.69, -11.928], [-12.162, -11.428, -11.856], [-7.1, -11.477, -11.811], [-6.118, -3.483, -11.697], [-1.978, -3.259, -11.64], [-6.357, -8.116, -11.566], [-4.362, -1.396, -11.412], [-8.71, -1.832, -11.1], [-11.355, -11.062, -9.173], [-6.536, -4.604, -9.088], [-2.194, -4.552, -9.062], [-6.85, -11.153, -9.064], [-0.089, -0.161, -8.99], [-9.149, -12.737, -8.845], [-4.354, -6.191, -8.518], [-8.88, -6.031, -8.579], [-9.028, -7.919, -6.78], [-11.261, -9.471, -6.808], [-4.512, -8.013, -6.702], [-6.81, -9.43, -6.785], [-4.518, -1.609, -6.707], [-6.766, -3.033, -6.709], [-8.994, -1.583, -6.734], [-2.236, -3.005, -6.686], [-9.002, -6.435, -4.5], [-11.252, -11.068, -4.5], [-4.501, -6.435, -4.5], [-6.751, -11.068, -4.5], [-4.501, -0.111, -4.5], [-6.751, -4.744, -4.5], [-9.002, -0.111, -4.5], [-2.25, -4.744, -4.5], [-9.002, -7.905, -2.25], [-11.252, -9.375, -2.25], [-4.501, -7.905, -2.25], [-6.751, -9.375, -2.25], [-4.501, -1.581, -2.25], [-6.751, -3.051, -2.25], [-9.002, -1.581, -2.25], [-2.25, -3.051, -2.25], [-9.002, -6.435, 0.0], [-11.252, -11.068, 0.0], [-4.501, -6.435, 0.0], [-6.751, -11.068, 0.0], [-4.501, -0.111, 0.0], [-6.751, -4.744, 0.0], [-9.002, -0.111, 0.0], [-2.25, -4.744, 0.0], [-9.002, -7.905, 2.25], [-11.252, -9.375, 2.25], [-4.501, -7.905, 2.25], [-6.751, -9.375, 2.25], [-4.501, -1.581, 2.25], [-6.751, -3.051, 2.25], [-9.002, -1.581, 2.25], [-2.25, -3.051, 2.25], [-9.002, -6.435, 4.5], [-11.252, -11.068, 4.5], [-4.501, -6.435, 4.5], [-6.751, -11.068, 4.5], [-4.501, -0.111, 4.5], [-6.751, -4.744, 4.5], [-9.002, -0.111, 4.5], [-2.25, -4.744, 4.5], [-9.008, -7.835, 6.798], [-11.216, -9.346, 6.696], [-4.472, -7.886, 6.761], [-6.759, -9.305, 6.689], [-4.492, -1.667, 6.712], [-6.791, -3.061, 6.747], [-9.045, -1.625, 6.719], [-2.25, -3.22, 6.883], [-4.372, -6.228, 8.856], [-9.24, -6.199, 8.933], [-11.13, -11.193, 8.842], [-6.685, -11.08, 8.874], [-4.31, -0.203, 8.909], [-8.94, -0.126, 8.933], [-6.782, -4.775, 9.005], [-2.325, -4.468, 9.399], [-11.402, -9.224, 10.723], [-6.648, -2.666, 10.781], [-6.99, -9.307, 10.964], [-4.702, -7.934, 11.067], [-8.972, -1.574, 11.124], [-9.187, -7.843, 11.218], [-4.364, -1.442, 11.346], [-6.868, -11.238, 13.24], [-11.891, -10.649, 13.274], [-9.915, -4.284, 13.359], [-9.496, -12.404, 13.374], [-3.736, -5.26, 13.561], [-8.833, -0.62, 13.536], [-2.998, -2.031, 13.663], [-4.944, -8.327, 13.668], [-9.935, -8.08, 13.751], [-6.511, -3.047, 13.855], [-7.095, -6.262, 14.022], [-4.662, -4.015, 15.481], [-8.836, -5.316, 15.534], [-9.714, -2.749, 15.54], [-11.918, -9.098, 15.564], [-3.796, -6.531, 15.616], [-1.617, -0.181, 15.631], [-11.034, -11.617, 15.648], [-5.579, -1.428, 15.652], [-6.958, -10.318, 15.683], [-7.913, -7.86, 15.684], [-6.306, -5.899, 16.364], [-7.213, -3.389, 16.369], [-8.116, -0.853, 16.428], [-9.452, -9.73, 16.448], [-10.383, -7.173, 16.445], [-4.509, -10.965, 16.457], [-3.161, -2.118, 16.451], [-8.555, -12.203, 16.469], [-5.394, -8.434, 16.46], [-2.255, -4.634, 16.475], [-9.216, -4.005, 17.948], [-4.302, -5.274, 17.957], [-1.141, -1.47, 17.974], [-8.328, -6.546, 17.977], [-5.195, -2.74, 17.984], [-11.482, -10.332, 17.999], [-6.092, -0.217, 18.006], [-6.536, -11.59, 18.013], [-3.377, -7.811, 18.017], [-7.429, -9.066, 18.027], [-6.759, -4.643, 18.773], [-13.059, -12.234, 18.792], [-7.667, -2.116, 18.785], [-5.856, -7.164, 18.793], [-2.71, -3.379, 18.793], [-10.804, -5.9, 18.794], [-4.955, -9.702, 18.809], [-9.012, -10.965, 18.814], [-9.908, -8.438, 18.807], [-3.61, -0.846, 18.808], [-8.782, -5.269, 20.378], [-4.737, -4.006, 20.382], [-9.684, -2.743, 20.384], [-7.884, -7.8, 20.397], [-3.834, -6.535, 20.382], [-11.038, -11.595, 20.399], [-6.982, -10.337, 20.408], [-11.934, -9.072, 20.404], [-5.636, -1.482, 20.391], [-1.581, -0.215, 20.399], [-10.358, -7.17, 21.201], [-6.308, -5.902, 21.198], [-2.258, -4.64, 21.2], [-9.46, -9.702, 21.217], [-5.408, -8.436, 21.204], [-8.109, -0.848, 21.2], [-8.561, -12.233, 21.215], [-4.507, -10.969, 21.218], [-7.211, -3.375, 21.202], [-3.16, -2.111, 21.204], [-8.337, -6.538, 22.78], [-4.282, -5.27, 22.782], [-9.234, -4.006, 22.788], [-7.436, -9.069, 22.795], [-3.385, -7.806, 22.786], [-6.085, -0.214, 22.795], [-6.534, -11.601, 22.803], [-11.485, -10.336, 22.806], [-5.183, -2.739, 22.793], [-1.131, -1.478, 22.786], [-9.91, -8.434, 23.605], [-5.861, -7.169, 23.586], [-10.808, -5.909, 23.589], [-9.012, -10.968, 23.615], [-4.959, -9.702, 23.616], [-7.66, -2.107, 23.609], [-3.609, -0.845, 23.616], [-13.058, -12.236, 23.617], [-6.759, -4.643, 23.59], [-2.706, -3.373, 23.597]]}, "structure_relaxed_in_r2scan": {"lattice_angstrom": [[-9.002, 0.0, 0.0], [-4.501, -12.648, 0.0], [-6.107, -5.565, 42.068]], "species": ["Os", "Os", "Os", "Os", "Os", "Os", "Os", "Os", "Os", "Os", "Os", "Os", "Os", "Os", "Os", "Os", "Os", "Os", "Os", "Os", "Os", "Os", "Os", "Os", "Os", "Os", "Os", "Os", "Os", "Os", "Os", "Os", "Os", "Os", "Os", "Os", "Os", "Os", "Os", "Os", "Se", "Se", "Te", "Cd", "Cd", "Cd", "Cd", "Se", "Se", "Se", "Te", "Te", "Te", "Te", "Cd", "Cd", "Cd", "Cd", "Se", "Cd", "Se", "Cd", "Se", "Cd", "Se", "Cd", "Cd", "Te", "Cd", "Te", "Cd", "Te", "Cd", "Te", "Se", "Cd", "Se", "Cd", "Se", "Cd", "Se", "Cd", "Cd", "Te", "Cd", "Te", "Cd", "Te", "Cd", "Te", "Se", "Cd", "Se", "Cd", "Se", "Cd", "Se", "Cd", "Cd", "Te", "Cd", "Te", "Cd", "Te", "Cd", "Te", "Se", "Cd", "Se", "Cd", "Se", "Cd", "Se", "Cd", "Cd", "Cd", "Te", "Te", "Cd", "Cd", "Te", "Te", "Cd", "Cd", "Cd", "Se", "Se", "Se", "Se", "Te", "Te", "Te", "Cd", "Se", "Cd", "Cd", "Cd", "Cd", "Te", "Se", "Os", "Os", "Os", "Os", "Os", "Os", "Os", "Os", "Os", "Os", "Os", "Os", "Os", "Os", "Os", "Os", "Os", "Os", "Os", "Os", "Os", "Os", "Os", "Os", "Os", "Os", "Os", "Os", "Os", "Os", "Os", "Os", "Os", "Os", "Os", "Os", "Os", "Os", "Os", "Os", "Os", "Os", "Os", "Os", "Os", "Os", "Os", "Os", "Os", "Os", "Os", "Os", "Os", "Os", "Os", "Os", "Os", "Os", "Os", "Os", "Os", "Os", "Os", "Os", "Os", "Os", "Os", "Os", "Os", "Os", "Os", "Os", "Os", "Os", "Os", "Os", "Os", "Os", "Os", "Os"], "cartesian_positions_angstrom": [[-6.735, -0.979, -16.845], [-12.132, -11.095, -16.873], [-7.195, -12.367, -16.858], [-8.077, -9.82, -16.842], [-9.894, -4.769, -16.844], [-1.776, -2.24, -16.847], [-5.818, -3.505, -16.845], [-4.024, -8.564, -16.835], [-8.975, -7.304, -16.829], [-4.942, -6.038, -16.815], [-5.612, -10.468, -16.093], [-0.205, -0.338, -16.082], [-9.658, -11.723, -16.064], [-8.31, -2.877, -16.058], [-7.417, -5.395, -16.049], [-10.56, -9.208, -16.044], [-3.367, -4.136, -16.02], [-4.263, -1.604, -16.029], [-2.454, -6.666, -16.024], [-6.498, -7.936, -15.97], [-7.635, -11.098, -14.549], [-1.317, -3.465, -14.517], [-3.604, -9.828, -14.512], [-11.692, -12.415, -14.509], [-6.307, -2.202, -14.483], [-9.437, -6.054, -14.498], [-2.194, -0.986, -14.478], [-5.384, -4.805, -14.47], [-8.534, -8.578, -14.421], [-4.467, -7.287, -14.394], [-5.153, -11.728, -13.766], [-7.822, -4.114, -13.758], [-10.165, -10.521, -13.736], [-2.851, -5.326, -13.649], [-3.863, -2.862, -13.72], [-4.657, -0.331, -13.661], [-11.034, -7.986, -13.646], [-6.048, -9.251, -13.637], [-8.781, -1.593, -13.598], [-6.936, -6.658, -13.555], [-3.545, -6.985, -11.998], [-9.416, -8.934, -12.045], [-8.874, -5.672, -11.955], [-12.182, -11.255, -11.892], [-7.123, -11.374, -11.835], [-6.084, -3.443, -11.759], [-1.959, -3.259, -11.695], [-6.317, -8.053, -11.592], [-4.304, -1.413, -11.41], [-8.677, -1.9, -11.075], [-11.408, -11.086, -9.164], [-6.537, -4.643, -9.101], [-2.212, -4.585, -9.03], [-6.876, -11.197, -9.047], [-0.119, -0.234, -9.046], [-9.193, -12.774, -8.895], [-4.365, -6.203, -8.461], [-8.89, -6.029, -8.57], [-9.017, -7.926, -6.765], [-11.239, -9.48, -6.835], [-4.507, -8.043, -6.667], [-6.809, -9.446, -6.818], [-4.532, -1.61, -6.7], [-6.77, -3.052, -6.755], [-8.994, -1.592, -6.716], [-2.246, -2.998, -6.711], [-9.002, -6.435, -4.5], [-11.252, -11.068, -4.5], [-4.501, -6.435, -4.5], [-6.751, -11.068, -4.5], [-4.501, -0.111, -4.5], [-6.751, -4.744, -4.5], [-9.002, -0.111, -4.5], [-2.25, -4.744, -4.5], [-9.002, -7.905, -2.25], [-11.252, -9.375, -2.25], [-4.501, -7.905, -2.25], [-6.751, -9.375, -2.25], [-4.501, -1.581, -2.25], [-6.751, -3.051, -2.25], [-9.002, -1.581, -2.25], [-2.25, -3.051, -2.25], [-9.002, -6.435, 0.0], [-11.252, -11.068, 0.0], [-4.501, -6.435, 0.0], [-6.751, -11.068, 0.0], [-4.501, -0.111, 0.0], [-6.751, -4.744, 0.0], [-9.002, -0.111, 0.0], [-2.25, -4.744, 0.0], [-9.002, -7.905, 2.25], [-11.252, -9.375, 2.25], [-4.501, -7.905, 2.25], [-6.751, -9.375, 2.25], [-4.501, -1.581, 2.25], [-6.751, -3.051, 2.25], [-9.002, -1.581, 2.25], [-2.25, -3.051, 2.25], [-9.002, -6.435, 4.5], [-11.252, -11.068, 4.5], [-4.501, -6.435, 4.5], [-6.751, -11.068, 4.5], [-4.501, -0.111, 4.5], [-6.751, -4.744, 4.5], [-9.002, -0.111, 4.5], [-2.25, -4.744, 4.5], [-9.0, -7.82, 6.788], [-11.21, -9.324, 6.701], [-4.47, -7.879, 6.745], [-6.756, -9.288, 6.7], [-4.49, -1.673, 6.688], [-6.792, -3.063, 6.775], [-9.04, -1.621, 6.705], [-2.243, -3.204, 6.892], [-4.389, -6.235, 8.869], [-9.212, -6.204, 8.959], [-11.132, -11.188, 8.812], [-6.697, -11.085, 8.855], [-4.325, -0.216, 8.903], [-8.945, -0.12, 8.94], [-6.776, -4.751, 9.041], [-2.319, -4.484, 9.374], [-11.405, -9.198, 10.682], [-6.627, -2.607, 10.814], [-6.985, -9.314, 10.967], [-4.703, -7.936, 11.041], [-8.961, -1.548, 11.12], [-9.182, -7.853, 11.197], [-4.341, -1.426, 11.313], [-6.737, -11.303, 13.23], [-11.798, -10.56, 13.276], [-9.881, -4.301, 13.352], [-9.458, -12.408, 13.405], [-3.706, -5.241, 13.571], [-8.734, -0.665, 13.593], [-2.99, -2.07, 13.688], [-4.948, -8.324, 13.689], [-9.93, -8.054, 13.78], [-6.523, -3.096, 13.856], [-7.079, -6.262, 14.029], [-4.656, -3.996, 15.51], [-8.836, -5.323, 15.554], [-9.716, -2.734, 15.532], [-11.917, -9.087, 15.611], [-3.816, -6.548, 15.616], [-1.624, -0.197, 15.637], [-11.063, -11.616, 15.637], [-5.586, -1.436, 15.638], [-6.981, -10.316, 15.65], [-7.911, -7.85, 15.686], [-6.304, -5.901, 16.38], [-7.23, -3.384, 16.383], [-8.136, -0.858, 16.425], [-9.454, -9.734, 16.418], [-10.377, -7.168, 16.453], [-4.528, -10.975, 16.435], [-3.162, -2.121, 16.456], [-8.572, -12.206, 16.451], [-5.406, -8.457, 16.464], [-2.247, -4.643, 16.462], [-9.222, -4.01, 17.954], [-4.305, -5.276, 17.944], [-1.137, -1.476, 17.967], [-8.322, -6.551, 17.986], [-5.207, -2.74, 17.979], [-11.489, -10.336, 17.97], [-6.098, -0.23, 17.981], [-6.545, -11.6, 17.989], [-3.39, -7.811, 17.988], [-7.436, -9.061, 18.014], [-6.76, -4.646, 18.763], [-13.057, -12.231, 18.776], [-7.67, -2.113, 18.782], [-5.854, -7.173, 18.785], [-2.716, -3.382, 18.781], [-10.801, -5.908, 18.771], [-4.964, -9.709, 18.791], [-9.019, -10.972, 18.78], [-9.926, -8.438, 18.799], [-3.609, -0.851, 18.794], [-8.788, -5.267, 20.388], [-4.743, -4.012, 20.392], [-9.687, -2.746, 20.392], [-7.888, -7.809, 20.404], [-3.838, -6.537, 20.386], [-11.043, -11.6, 20.401], [-6.989, -10.34, 20.409], [-11.939, -9.077, 20.41], [-5.64, -1.481, 20.401], [-1.588, -0.216, 20.399], [-10.364, -7.171, 21.214], [-6.314, -5.907, 21.214], [-2.266, -4.641, 21.215], [-9.47, -9.706, 21.225], [-5.408, -8.44, 21.222], [-8.117, -0.846, 21.22], [-8.566, -12.23, 21.226], [-4.515, -10.972, 21.229], [-7.215, -3.375, 21.215], [-3.162, -2.116, 21.216], [-8.343, -6.544, 22.779], [-4.289, -5.275, 22.778], [-9.237, -4.012, 22.778], [-7.445, -9.068, 22.787], [-3.384, -7.808, 22.788], [-6.093, -0.221, 22.795], [-6.54, -11.602, 22.794], [-11.492, -10.334, 22.797], [-5.186, -2.74, 22.788], [-1.138, -1.48, 22.79], [-9.913, -8.436, 23.612], [-5.861, -7.173, 23.594], [-10.813, -5.908, 23.594], [-9.018, -10.973, 23.615], [-4.965, -9.704, 23.613], [-7.668, -2.111, 23.621], [-3.609, -0.846, 23.617], [-13.061, -12.237, 23.618], [-6.767, -4.647, 23.593], [-2.707, -3.381, 23.597]]}}], "notes_on_the_results": {"notes": ["at electron barriers under 0.14 eV the Fermi level is inside r²SCAN's own conduction band, whose electrons may hold the barrier up", "the search could add or remove atoms at the chemical potentials given, as if from a reservoir, and the interface energy includes what that gained; had the two crystals been their only source, with pure elements left over or the alloy's proportions shifted, the same cells would give 2.64 J/m², or less if those elements reacted in turn"]}, "run_times": ["structure search with the learned potential PET-MAD, 3 runs (220 to 252 atoms): 1,167 to 1,945 s each on 16 vCPUs (AMD EPYC).", "r²SCAN relaxation in our DFT code (220 atoms): 421 s on 60 vCPUs (AMD EPYC).", "r²SCAN single point in our DFT code (220 atoms): 782 s on 60 vCPUs (AMD EPYC)."]}